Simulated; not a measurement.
{"material": "RuAl(110) on MoC(10−10) (tungsten carbide structure)", "family": "metal films on conducting carbides and nitrides", "design": {"metal": "RuAl(110)", "substrate": "MoC(10-10)"}, "interface": "RuAl(110) on MoC(10−10) (tungsten carbide structure)", "metal_structure": "caesium chloride", "model": "A clean film on a clean face, at 0 K. It is strained to a common cell with at least six of its atoms to a layer, and never to a smaller one or a multiple of that, even where the two lattices match, so it usually meets the face at many different sites. The work of adhesion is the work to part them, or twice the metal's surface energy if that is less. The contact angle follows from it by the Young–Dupré equation.", "method": "r²SCAN+rVV10 with PAW at 450 eV, in the DFT code. The learned potential PET-MAD searched for the face's reconstruction and the film's placing, and DFT relaxed the lowest that it found, with the ceramic's lower half held and the film's outer layers rigid. There is no dipole correction. Each material's crystal and surface energy, and an insulator's band edges, were calculated once beforehand, and aren't among this design's timed runs.", "check_against_measurements": {"summary": "The work of adhesion was compared with published wetting, mostly read at second hand (Samsonov 1980, Xiao 1996, Nicholas 1998, Frage 2002, and others). Nearly all is of liquid drops, whose works were divided by 0.78, the median ratio of the liquids' measured tensions to the calculated surface energies. Only six pairs on these crystals were scored, too few for a verdict. Changes between Ag, Cu, Co and Ni on TiN were 0.89 J/m² off, against 1.68 for predicting none. The one change of substrate was 2.7 J/m² off, against a single doubtful angle for Co on ZrN, so the least change is supported only for a change of metal. On TiN and TiC, Ag, Cu, Co and Sn came out 0.5 to 1.2 J/m² too high. Pairs that reacted in the laboratory or were disputed were left out, though some are allowed here, such as Co on TiC. The angle was not scored, and the height is unchecked. Those six are all on the rock salt structure. Two that were found later, Cu on Mo₂C and Ag on Ti₂SnC, were missed by 0.1 and 0.2 J/m². The second was calculated to wet fully, so its value is just twice silver's surface energy. The other structures are unchecked, as are films of Sb, Bi and compounds.", "properties": {"work of adhesion": {"bar": "missed, with an error in a change of 1.30 J/m² where at most 0.45 was allowed, on 4 independent changes where 8 were needed", "least_change_taken_as_resolved": "1.5 J/m²"}}}, "warnings": ["The film is perfectly ordered, and none of its elements is let gather at a face. Its contact angle is only formal."], "work_of_adhesion_J_per_m2": 4.84, "work_to_part_J_per_m2": 4.84, "work_to_part_before_sides_relax_J_per_m2": 5.64, "work_to_part_by_PET_MAD_J_per_m2": 4.16, "given_back_as_sides_relax_J_per_m2": {"film": 0.28, "ceramic": 0.52}, "contact_angle_degrees": 38, "metal_surface_energy_J_per_m2": 2.7, "ceramic_surface_energy_mean_of_both_faces_J_per_m2": 3.73, "first_layer_above_highest_ceramic_atom_angstrom": 1.69, "first_layer_to_nearest_ceramic_atom": {"Al–Mo": {"least_angstrom": 2.82, "mean_angstrom": 2.89, "film_atoms": 6, "film_atoms_near_the_least": 6, "near_means_within_angstrom": 0.35}, "Al–C": {"least_angstrom": 2.1, "mean_angstrom": 2.21, "film_atoms": 6, "film_atoms_near_the_least": 6, "near_means_within_angstrom": 0.35}, "Ru–Mo": {"least_angstrom": 2.61, "mean_angstrom": 2.84, "film_atoms": 6, "film_atoms_near_the_least": 5, "near_means_within_angstrom": 0.35}, "Ru–C": {"least_angstrom": 1.93, "mean_angstrom": 2.09, "film_atoms": 6, "film_atoms_near_the_least": 6, "near_means_within_angstrom": 0.35}}, "in_the_top_angstrom_of_a_cell_of_the_bare_face": "1 C and 1 Mo", "area_angstrom2": 73.6, "film_principal_strains": [0.0029, -0.0239], "angle_as_laid_between_film_shortest_in_plane_bond_and_face_shortest_repeat_degrees": 34.5, "k_mesh": [3, 3, 1], "crystals": ["MoC is indexed in P-6m2, with a = 2.906 Å, c = 2.815 Å, as DFT relaxed it. It started from the Materials Project's entry mp-2305, which PET-MAD relaxed first.", "RuAl is indexed in Pm-3m, with a = 2.977 Å, as DFT relaxed it. It started from the Crystallography Open Database's entry 1527371, which PET-MAD relaxed first."], "structure_relaxed_by_PET_MAD": {"cell_angstrom": [[-8.718, 0.0, 0.0], [2.906, -8.445, 0.0], [0.0, 0.0, 27.506]], "elements": ["Mo", "Mo", "Mo", "Mo", "Mo", "Mo", "Mo", "Mo", "Mo", "C", "C", "C", "C", "C", "C", "C", "C", "C", "Mo", "Mo", "Mo", "Mo", "Mo", "Mo", "Mo", "Mo", "Mo", "C", "C", "C", "C", "C", "C", "C", "C", "C", "Mo", "Mo", "Mo", "Mo", "Mo", "Mo", "Mo", "Mo", "Mo", "C", "C", "C", "C", "C", "C", "C", "C", "C", "Mo", "Mo", "Mo", "Mo", "Mo", "Mo", "Mo", "Mo", "Mo", "C", "C", "C", "C", "C", "C", "C", "C", "C", "Al", "Al", "Al", "Al", "Al", "Al", "Ru", "Ru", "Ru", "Ru", "Ru", "Ru", "Al", "Al", "Al", "Al", "Al", "Al", "Ru", "Ru", "Ru", "Ru", "Ru", "Ru", "Al", "Al", "Al", "Al", "Al", "Al", "Ru", "Ru", "Ru", "Ru", "Ru", "Ru", "Al", "Al", "Al", "Al", "Al", "Al", "Ru", "Ru", "Ru", "Ru", "Ru", "Ru"], "positions_angstrom": [[-1.448, -4.221, 5.885], [-4.354, -4.221, 5.885], [-7.26, -4.221, 5.885], [-1.448, -1.406, 5.885], [-4.354, -1.406, 5.885], [-7.26, -1.406, 5.885], [1.458, -7.036, 5.885], [-1.448, -7.036, 5.885], [-4.354, -7.036, 5.885], [-2.902, -2.814, 5.5], [-5.808, -2.814, 5.5], [0.004, -2.814, 5.5], [0.004, -8.444, 5.5], [-2.902, -8.444, 5.5], [-5.808, -8.444, 5.5], [0.004, -5.629, 5.5], [-2.902, -5.629, 5.5], [-5.808, -5.629, 5.5], [0.0, -5.63, 8.004], [-2.906, -5.63, 8.004], [-5.812, -5.63, 8.004], [0.0, -2.815, 8.004], [-2.906, -2.815, 8.004], [-5.812, -2.815, 8.004], [0.0, -0.0, 8.004], [-2.906, -0.0, 8.004], [-5.812, -0.0, 8.004], [-1.453, -4.222, 8.832], [-4.359, -4.222, 8.832], [1.453, -4.222, 8.832], [-1.453, -1.408, 8.832], [-4.359, -1.408, 8.832], [-7.265, -1.408, 8.832], [1.453, -7.037, 8.832], [-1.453, -7.037, 8.832], [-4.359, -7.037, 8.832], [-1.442, -5.63, 10.497], [-4.352, -5.622, 10.507], [1.458, -5.631, 10.511], [-1.449, -2.813, 10.512], [-4.359, -2.815, 10.528], [-7.27, -2.818, 10.512], [-1.458, -0.0, 10.513], [-4.366, -0.008, 10.508], [-7.277, -0.001, 10.498], [-2.891, -4.203, 11.352], [-5.806, -4.22, 11.371], [0.004, -4.239, 11.326], [-2.913, -1.419, 11.373], [-5.829, -1.434, 11.353], [-0.005, -1.401, 11.329], [-0.008, -7.055, 11.319], [-2.907, -7.044, 11.322], [-5.806, -7.032, 11.319], [0.006, -5.632, 13.015], [-2.852, -5.619, 12.991], [-5.785, -5.635, 13.052], [0.0, -2.816, 13.017], [-2.89, -2.819, 13.08], [-5.826, -2.817, 13.078], [2.9, -8.443, 13.022], [-0.029, -8.446, 13.056], [-2.962, -8.459, 12.993], [-1.346, -4.228, 13.881], [-4.309, -4.239, 13.965], [-7.243, -4.228, 13.807], [-1.474, -1.409, 13.814], [-4.411, -1.406, 13.963], [-7.373, -1.415, 13.883], [1.451, -7.039, 13.618], [-1.526, -7.104, 13.802], [-4.292, -6.979, 13.8], [-4.774, -7.806, 15.727], [-9.729, -6.285, 15.731], [-3.796, -10.563, 15.759], [-8.558, -9.232, 15.763], [-3.043, -13.3, 15.76], [-7.807, -11.965, 15.762], [-7.252, -7.046, 15.55], [-3.641, -5.665, 15.498], [-6.126, -9.861, 15.491], [-2.143, -8.424, 15.494], [-5.483, -12.673, 15.491], [-1.445, -11.267, 15.522], [-6.736, -8.472, 17.785], [-2.894, -7.045, 17.782], [-5.801, -11.267, 17.78], [-1.892, -9.85, 17.805], [-7.77, -5.617, 17.782], [-0.991, -12.683, 17.805], [-5.346, -6.354, 17.774], [-7.305, -13.385, 17.76], [-4.295, -9.148, 17.758], [-9.157, -7.736, 17.776], [-3.396, -11.966, 17.772], [-8.205, -10.568, 17.774], [-4.831, -7.749, 19.901], [-9.674, -6.342, 19.901], [-3.862, -10.564, 19.901], [-8.705, -9.157, 19.901], [-2.893, -13.379, 19.901], [-7.737, -11.972, 19.901], [-7.252, -7.046, 19.901], [-3.378, -5.638, 19.901], [-6.284, -9.86, 19.901], [-2.409, -8.453, 19.901], [-5.315, -12.675, 19.901], [-1.44, -11.268, 19.901], [-6.768, -8.453, 22.006], [-2.893, -7.046, 22.006], [-5.799, -11.268, 22.006], [-1.925, -9.86, 22.006], [-7.737, -5.638, 22.006], [-0.956, -12.675, 22.006], [-5.315, -6.342, 22.006], [-7.252, -13.379, 22.006], [-4.346, -9.157, 22.006], [-9.19, -7.749, 22.006], [-3.378, -11.972, 22.006], [-8.221, -10.564, 22.006]]}, "structure_relaxed_by_DFT": {"cell_angstrom": [[-8.718, 0.0, 0.0], [2.906, -8.445, 0.0], [0.0, 0.0, 27.506]], "elements": ["Mo", "Mo", "Mo", "Mo", "Mo", "Mo", "Mo", "Mo", "Mo", "C", "C", "C", "C", "C", "C", "C", "C", "C", "Mo", "Mo", "Mo", "Mo", "Mo", "Mo", "Mo", "Mo", "Mo", "C", "C", "C", "C", "C", "C", "C", "C", "C", "Mo", "Mo", "Mo", "Mo", "Mo", "Mo", "Mo", "Mo", "Mo", "C", "C", "C", "C", "C", "C", "C", "C", "C", "Mo", "Mo", "Mo", "Mo", "Mo", "Mo", "Mo", "Mo", "Mo", "C", "C", "C", "C", "C", "C", "C", "C", "C", "Al", "Al", "Al", "Al", "Al", "Al", "Ru", "Ru", "Ru", "Ru", "Ru", "Ru", "Al", "Al", "Al", "Al", "Al", "Al", "Ru", "Ru", "Ru", "Ru", "Ru", "Ru", "Al", "Al", "Al", "Al", "Al", "Al", "Ru", "Ru", "Ru", "Ru", "Ru", "Ru", "Al", "Al", "Al", "Al", "Al", "Al", "Ru", "Ru", "Ru", "Ru", "Ru", "Ru"], "positions_angstrom": [[-1.448, -4.221, 5.885], [-4.354, -4.221, 5.885], [-7.26, -4.221, 5.885], [-1.448, -1.406, 5.885], [-4.354, -1.406, 5.885], [-7.26, -1.406, 5.885], [1.458, -7.036, 5.885], [-1.448, -7.036, 5.885], [-4.354, -7.036, 5.885], [-2.902, -2.814, 5.5], [-5.808, -2.814, 5.5], [0.004, -2.814, 5.5], [0.004, -8.444, 5.5], [-2.902, -8.444, 5.5], [-5.808, -8.444, 5.5], [0.004, -5.629, 5.5], [-2.902, -5.629, 5.5], [-5.808, -5.629, 5.5], [0.0, -5.63, 8.004], [-2.906, -5.63, 8.004], [-5.812, -5.63, 8.004], [0.0, -2.815, 8.004], [-2.906, -2.815, 8.004], [-5.812, -2.815, 8.004], [0.0, -0.0, 8.004], [-2.906, -0.0, 8.004], [-5.812, -0.0, 8.004], [-1.453, -4.222, 8.832], [-4.359, -4.222, 8.832], [1.453, -4.222, 8.832], [-1.453, -1.408, 8.832], [-4.359, -1.408, 8.832], [-7.265, -1.408, 8.832], [1.453, -7.037, 8.832], [-1.453, -7.037, 8.832], [-4.359, -7.037, 8.832], [-1.44, -5.63, 10.512], [-4.355, -5.627, 10.52], [1.457, -5.63, 10.523], [-1.448, -2.813, 10.522], [-4.359, -2.815, 10.533], [-7.27, -2.818, 10.522], [-1.457, -0.001, 10.524], [-4.363, -0.004, 10.52], [-7.277, -0.002, 10.513], [-2.892, -4.212, 11.37], [-5.804, -4.224, 11.382], [0.005, -4.231, 11.343], [-2.913, -1.407, 11.383], [-5.826, -1.419, 11.37], [-0.005, -1.4, 11.344], [-0.007, -7.044, 11.347], [-2.906, -7.038, 11.332], [-5.805, -7.032, 11.347], [0.011, -5.627, 13.024], [-2.866, -5.626, 12.995], [-5.792, -5.647, 13.045], [0.0, -2.815, 13.02], [-2.894, -2.809, 13.056], [-5.822, -2.823, 13.055], [2.895, -8.448, 13.026], [-0.02, -8.429, 13.047], [-2.945, -8.45, 12.996], [-1.353, -4.223, 13.858], [-4.32, -4.215, 13.925], [-7.249, -4.239, 13.788], [-1.468, -1.392, 13.791], [-4.397, -1.418, 13.924], [-7.364, -1.409, 13.858], [1.453, -7.037, 13.658], [-1.513, -7.108, 13.805], [-4.298, -6.968, 13.806], [-4.762, -7.813, 15.696], [-9.756, -6.266, 15.697], [-3.814, -10.565, 15.727], [-8.547, -9.246, 15.742], [-3.067, -13.279, 15.742], [-7.801, -11.957, 15.728], [-7.259, -7.04, 15.592], [-3.647, -5.618, 15.488], [-6.139, -9.86, 15.496], [-2.154, -8.459, 15.487], [-5.476, -12.663, 15.495], [-1.449, -11.261, 15.481], [-6.735, -8.494, 17.768], [-2.9, -7.04, 17.767], [-5.806, -11.262, 17.759], [-1.892, -9.844, 17.798], [-7.782, -5.585, 17.767], [-1.002, -12.679, 17.798], [-5.358, -6.365, 17.722], [-7.32, -13.382, 17.729], [-4.292, -9.142, 17.729], [-9.16, -7.714, 17.722], [-3.391, -11.952, 17.748], [-8.221, -10.571, 17.749], [-4.837, -7.744, 19.863], [-9.68, -6.336, 19.863], [-3.868, -10.558, 19.863], [-8.712, -9.151, 19.863], [-2.9, -13.373, 19.863], [-7.743, -11.966, 19.863], [-7.258, -7.04, 19.863], [-3.384, -5.632, 19.863], [-6.29, -9.855, 19.863], [-2.415, -8.447, 19.863], [-5.321, -12.669, 19.863], [-1.447, -11.262, 19.863], [-6.774, -8.447, 21.968], [-2.9, -7.04, 21.968], [-5.806, -11.262, 21.968], [-1.931, -9.855, 21.968], [-7.743, -5.632, 21.968], [-0.962, -12.67, 21.968], [-5.321, -6.336, 21.968], [-7.258, -13.373, 21.968], [-4.353, -9.151, 21.968], [-9.196, -7.743, 21.968], [-3.384, -11.966, 21.968], [-8.227, -10.558, 21.968]]}, "notes_on_the_results": {"warnings": ["The ceramic's top, from which the height is taken, is at its highest C, and 0.27 Å above the bare face's. Of the atoms in its outer 1 Å, 8 of 9 C have risen by 0.13 to 0.27 Å. The rest have kept their heights within 0.1 Å."]}, "run_times": ["search of a film's placings with PET-MAD (120 atoms): 69 s on 16 vCPUs (AMD EPYC).", "r²SCAN+rVV10 relaxation of a slab, 5 runs (48 to 120 atoms): 32 to 287 s each on 16 vCPUs (AMD EPYC, Intel Xeon)."]}